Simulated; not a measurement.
{"formula": "Rb3Au7", "space_group": "Cmmm", "property": "surface energy and work function", "of": {"face": "(1 1 0)", "termination": "half a plane of RbAu, with Rb at 0.85 Å beneath it as cut"}, "method": {"name": "r²SCAN on a slab", "program": "dft", "known_error": "In our r²SCAN tests, work functions were 0.2 eV too low on average and up to 0.7 (37 faces of 16 crystals), and five elements' mean surface energies within 21% of measurement; compounds' are untested."}, "notes": ["The surface stress is rough: in our test on one face of a metal, it went from 0.8 to 1.9 N/m with the mesh and the thickness.", "The cut leaves half of one plane on each side, and a face that ends in a whole plane can have very different values.", "The slab is bare and stoichiometric. A learned potential (PET-OMat) chose its cut and starting positions, from which r²SCAN relaxed it. A reconstruction may have been missed, and no other thickness was tried.", "The values leave out spin–orbit coupling."], "values": {"surface_energy_J_per_m2": 0.41, "work_function_eV": 2.57, "tensile_surface_stress_averaged_over_directions_N_per_m": 0.5, "outer_atoms_move_out_from_slab_middle_A": {"Rb": 0.06, "Au": -0.12}}, "structure": {"cell": {"a": 5.613, "b": 13.428, "c": 7.308}, "sites": [["Rb", "2a", 0, 0, 0], ["Rb", "4j", 0, 0.1631, 0.5], ["Au", "2c", 0.5, 0, 0.5], ["Au", "4e", 0.25, 0.25, 0], ["Au", "8n", 0, 0.3919, 0.1966]], "relaxed_in": "r²SCAN", "starting_structure": "a measured one from the Crystallography Open Database", "slab": {"atoms": 60, "thickness_A": 15.5, "surface_cell": {"a": 7.28, "b": 14.62, "gamma": 90.0}}}, "ground_state": {"method": "r²SCAN", "program": "dft", "energy_above_hull_meV_per_atom": 0, "magnetic_order": "none"}, "notes_on_the_results": {"notes": ["The cut breaks 24.4 Rb–Au (3.47 to 4.08 Å), 7.5 Rb–Rb (3.65 to 4.38 Å) and 5.6 Au–Au (2.77 to 2.81 Å) bonds per nm², for the two new faces together.", "Another cut of this face gives 0.41 J/m², as the mean of its two sides."]}, "run_times": {"this_property": ["The learned potential PET-OMat, first guess at the structure, which DFT may not use (10 atoms): 7 s on 4 vCPUs (Intel Xeon).", "The learned potential PET-OMat, screening and relaxations of candidate slabs, 3 runs (at most 112 atoms): from 73 s (1 face) to 6.6 min (12 faces) on 16 vCPUs (AMD EPYC), summing to 9.4 min.", "r²SCAN relaxation in a fixed cell, 5 runs (cell with vacuum): from 30 s (20 atoms, 35 k-points, 4 steps) to 2.3 min (60 atoms, 15 k-points, 4 steps) on 16 vCPUs, summing to 5.9 min.", "r²SCAN single point, 10 runs: from 22 s (10 atoms, 800 k-points) to 1.8 min (60 atoms, 32 k-points, cell with vacuum) on 16 vCPUs (AMD EPYC), summing to 10 min.", "Together these used 6.8 vCPU-hours.", "These runs were for 5 cuts of its faces together."]}}